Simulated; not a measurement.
{"formula": "Nb4FeP", "space_group": "P4/mcc", "property": "relaxed structure and formation energy", "method": {"name": "r²SCAN", "program": "dft", "known_error": "On magnetic metals in our tests, it missed measured formation enthalpies by 0.08 eV per atom and volumes by 2% on average."}, "notes": ["A learned potential took the relaxation's first steps, and DFT finished it. No distortion of lower symmetry was looked for, except any that an order of spins or orbitals brings, so the crystal may be unstable against one.", "The hull is built from a list of measured and predicted phases of these elements, in the same method. Most of those were relaxed by a learned potential and then loosely by DFT, which in a few left the potential's cell as it was.", "In our tests the cohesive energies of 22 transition metals missed by 0.4 eV per atom on average, and a compound carries its elements' errors in proportion.", "The states at the Fermi level are averaged over about 0.1 eV.", "Our list of phases has no other structure of this formula, so none was compared.", "r²SCAN puts the magnetic metals Cr, Fe and Co too low in energy beside many of their compounds, so one that has been made can seem unstable, most of all where that element is among its competing phases. In our tests, the formation energies of CoSb, Co₂P, Zr₂Co, HfCo₂, FeGe, FeSi and Cr₃Si lay about 0.1 to 0.2 eV per atom above measured ones, but those of Pt's alloys with Cr or Fe (CrPt₃, FePt, FePt₃ and Fe₃Pt) lay about as far below.", "r²SCAN can give a metal moments that are too large, or that the real one lacks, and can choose the wrong order."], "values": {"formation_energy_eV_per_atom": -0.364, "energy_above_hull_meV_per_atom": 131, "cohesive_energy_eV_per_atom": 5.99, "band_gap_eV": 0.0, "states_at_fermi_level_per_eV_per_atom": 0.8, "unenhanced_sommerfeld_coefficient_mJ_per_K2_per_mol_of_atoms": 1.88, "density_g_per_cm3": 8.02, "volume_Å3_per_atom": 15.82, "magnetic_order": "ferromagnetic", "kind_of_order_is_decided_in_this_method": true, "net_moment_μB_per_formula_unit": 1.28, "dimensions_of_bonding": 3, "is_polar": false, "nearest_neighbours_Å": {"Fe–Fe": 2.5, "P–P": 2.5, "Nb–Fe": 2.63}, "neighbours": {"Nb": "2 Fe at 2.63 Å, 2 P at 2.63 Å and 11 Nb at 2.83 to 3.27 Å", "Fe": "2 Fe at 2.50 Å and 8 Nb at 2.63 Å", "P": "2 P at 2.50 Å and 8 Nb at 2.63 Å"}, "lowest_mixture_of_other_formulas": [{"formula": "Nb3P", "space_group": "P4_2/n", "share_of_atoms": 0.667, "formation_energy_eV_per_atom": -0.727, "structure_is_from": "the Materials Project"}, {"formula": "Nb6Fe7", "space_group": "R-3m", "share_of_atoms": 0.309, "formation_energy_eV_per_atom": -0.033, "structure_is_from": "the Materials Project"}, {"formula": "Nb", "share_of_atoms": 0.024}], "energy_above_that_mixture_meV_per_atom": 131}, "structure": {"cell": {"a": 6.168, "c": 4.991}, "sites": [["Nb", "8m", 0.1622, 0.3378, 0], ["Fe", "2a", 0, 0, 0.25], ["P", "2c", 0.5, 0.5, 0.25]], "relaxed_in": "r²SCAN", "before_relaxation": {"source": "a calculated one from the Materials Project", "space_group": "P4/mcc", "cell": {"a": 6.116, "c": 5.121}, "sites": [["Nb", "8m", 0.1604, 0.3336, 0], ["Fe", "2a", 0, 0, 0.25], ["P", "2c", 0.5, 0.5, 0.25]]}}, "notes_on_the_results": {"notes": ["The formation energy is relative to bcc Nb, ferromagnetic bcc Fe and black P (measured enthalpies start from red P or else from white P, which lies higher).", "The relaxed crystal is itself among the listed phases, one from the Materials Project, and the Materials Project or the COD lists a sample in its space group."]}, "run_times": {"relaxation_and_ground_state": ["r²SCAN single point, 14 runs (12 atoms): from 12 s (180 k-points, light settings) to 1.8 min (160 k-points, spin-polarised, light settings) on 4 vCPUs, summing to 9.7 min.", "r²SCAN single point, 18 runs (spin-polarised): from 15 s to 80 s (both of those: 24 atoms, 80 k-points, light settings) on 16 vCPUs, summing to 11 min.", "r²SCAN relaxation, 9 runs (spin-polarised): from 43 s (12 atoms, 180 k-points, 2 steps) to 7.3 min (12 atoms, 180 k-points, 8 steps) on 16 vCPUs, summing to 25 min.", "r²SCAN relaxation, with its SCF unconverged (12 atoms, 180 k-points, spin-polarised, 1 step): 3.8 min on 16 vCPUs (Intel Xeon).", "r²SCAN single point with band energies (12 atoms, 448 k-points, bands at 138 k-points, spin-polarised): 50 s on 16 vCPUs (AMD EPYC).", "Together these used 11 vCPU-hours."]}}